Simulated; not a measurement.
{"formula": "Sc4HfZr3N8", "space_group": "R-3m", "property": "optical response and colour of a metal", "method": {"name": "r²SCAN", "program": "dft", "known_error": "In our tests on 21 metals, its reflectance near 633 nm missed the measured one by 4 percentage points in the median, but by 19 to 28 in copper, TiN and AuAl₂, and in an earlier test by 38 in VN."}, "notes": ["The spectrum is that of independent particles, without local fields or spin–orbit coupling. The free electrons' damping isn't calculated, but taken as 0.1 eV. The transitions between bands are smeared by 0.1 eV, and their lifetimes, which would smooth peaks and dips, are left out.", "A reflectance is a flat surface's at normal incidence, and the colour is that of its mirror reflection in daylight. They and ε are means over polarisations. The film is free-standing and has that mean ε, and the sunlight is AM1.5G. The sphere is far smaller than the wavelength, and a value for a range is a mean over photon energy. The dip is the lowest clear local minimum from 390 to 750 nm, and its place is only rough.", "The lowest plasmon is taken as the first energy at which ε₁ rises through zero with an ε₂ under 2, or under 5 if that zero is sharp. The strongest peak of energy loss can lie far higher."], "values": {"unscreened_plasma_energy_of_free_electrons_eV": 6.41, "least_unscreened_plasma_energy_over_polarisations_eV": 6.18, "polarisation_of_plasmon_and_onset": "none, as they are those of the mean ε", "lowest_plasmon_eV": 2.41, "interband_onset_eV": null, "width_of_clear_window_above_plasmon_eV": 0.4, "reflectance_percent": {"450 nm": 9, "550 nm": 66, "633 nm": 85, "650 nm": 87}, "permittivity_at_633_nm": {"ε1": -4.7, "ε2": 1.0}, "dip_in_reflectance": {"wavelength_nm": 490, "reflectance_percent": 1}, "interband_ε2": {"0.5 eV": 1.1, "0.75 eV": 1.7, "1 eV": 2.1, "1.25 eV": 1.5, "1.5 eV": 0.95, "2 eV": 0.43, "3 eV": 2.1, "5 eV": 5.3}, "plasmonic_quality_−ε1/ε2_at_633_nm": 4.6, "colour_CIELAB": {"L*": 81, "a*": 14, "b*": 80, "C*": 81}, "sunlight_absorbed_by_an_opaque_piece_percent": 29, "daylight_through_a_10_nm_film_percent": 90, "width_of_hyperbolic_range_eV": 0.0, "absorption_of_a_small_sphere_in_water_um2_per_um3": {"400 to 700 nm": 42, "700 to 1350 nm": 3.5}, "mean_interband_ε2_from_800_to_2500_nm": 1.5}, "structure": {"cell": {"a": 6.41, "c": 15.71}, "sites": [["Sc", "3a", 0, 0, 0], ["Sc", "9e", 0.5, 0, 0], ["Hf", "3b", 0, 0, 0.5], ["Zr", "9d", 0.5, 0, 0.5], ["N", "6c", 0, 0, 0.2502], ["N", "18h", 0.1651, 0.8349, 0.5828]], "relaxed_in": "r²SCAN", "starting_structure": "a calculated one from the Alexandria database"}, "ground_state": {"method": "r²SCAN", "program": "dft", "energy_above_hull_meV_per_atom": 10, "magnetic_order": "none"}, "notes_on_the_results": {"notes": ["The free electrons' plasma energy is 6.41 eV (6.5 across c and 6.2 along c). With the transitions between bands, the lowest plasmon lies at 2.41 eV, where the mean ε₁ rises through zero and ε₂, with the free electrons' part, is 0.55.", "Up to 8 eV, the mean ε₂ of the transitions between bands has a local peak of 2.3 at 0.9 eV. It is already over 1 at 0.3 eV, the lowest energy that is looked at, so no onset is given. But it falls under 1 higher up. Counting only energies below 5 eV, it stays there longest from 1.48 eV, and that stretch ends at 2.82 eV. It stays under 1 from the plasmon up to 2.82 eV, which is a clear window of 0.40 eV.", "At 633 nm, depending on the polarisation, it reflects 88% across c and 80% along c, a contrast of 9 points by the unrounded values.", "Between 0.5 and 5 eV, a small sphere of it in water absorbs with its most prominent peak at 2.06 eV, where its cross-section for each volume is 271 μm² per μm³ and ε is −3.5 + 0.69i. The sphere's plasmon needs ε₁ near −3.5 and a small ε₂."]}, "run_times": {"this_property": ["r²SCAN single point with independent-particle optics (16 atoms, 7×7×7 k-mesh, 176 bands, k·p interpolation between the k-points): 3.8 min on 4 vCPUs (AMD EPYC)."]}}